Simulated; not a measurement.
{"formula": "NiRuSe4", "space_group": "P2_1/c", "property": "magnetic ordering temperature, exchange couplings and magnons", "method": {"name": "r²SCAN linear response, with a classical Monte Carlo", "program": "The DFT code and UppASD 6.0.2", "known_error": "On insulators it came within a fifth of the measured ordering temperature for 10 of 16 in our first test, but within a quarter for only 3 of 11 in a second, where it gave 0.5 to 5 times the measured one."}, "notes": ["The spins are turned slightly, with all the electrons free to relax, and the energy is mapped on E = −Σ J e·e over pairs of unit vectors, so a positive J favours parallel spins.", "The response is on a k-mesh of 128 points, with 132 empty bands and a smearing of 0.05 eV.", "The Curie–Weiss temperature is much rougher than an ordering temperature, and can have the wrong sign where couplings compete.", "A coupling's neighbours are the number of such pairs that an atom of its first site has, on average.", "With the same couplings, quantum spins S would have mean-field and Curie–Weiss temperatures (S + 1)/S times as large as these classical ones.", "For Cr, Mn, Fe and Ni, r²SCAN's couplings are about 1.1 to 1.7 times too strong (judging by Alaei et al., arXiv:2504.15764). Classical spins order too low, which partly hides that in the temperature.", "The remaining notes are on the crystal's structure and ground state.", "r²SCAN's large moments can open a gap in a chalcogenide or pnictide of Fe, Co or Ni that is really a metal, as FeSe is, though a real gap may also be over twice as wide.", "r²SCAN can choose the wrong magnetic order, or give one to a crystal that really has none."], "caution": "Some of these results are doubtful; see the notes after them.", "structure": {"cell": {"a": 6.002, "b": 6.006, "c": 6.004, "beta": 90.21}, "sites": [["Ni", "2a", 0, 0, 0], ["Ru", "2d", 0.5, 0, 0.5], ["Se", "4e", 0.1194, 0.115, 0.3866], ["Se", "4e", 0.3871, 0.6204, 0.3789]], "relaxed_in": "r²SCAN", "starting_structure": "a calculated one, made by putting other elements into a structure from the Materials Project or the Crystallography Open Database and relaxing it with the learned potential PET-OMat"}, "values": {"neel_temperature_K": 178, "mean_field_temperature_K": 239, "curie_weiss_temperature_K": -149, "model_keeps_the_order": true, "magnon_bandwidth_meV": 83, "fastest_magnon_speed_km_per_s": 35, "slowest_magnon_speed_km_per_s": 23, "mean_spins_with_what_they_induce_μB": {"Ni": 1.72}, "chief_couplings": [{"pair": "Ni–Ni", "distance_Å": 4.25, "neighbours": 4, "spins": "opposed", "J_meV": -10.8}, {"pair": "Ni–Ni", "distance_Å": 6.0, "neighbours": 2, "spins": "parallel", "J_meV": 2.3}, {"pair": "Ni–Ni", "distance_Å": 6.0, "neighbours": 2, "spins": "parallel", "J_meV": 1.3}, {"pair": "Ni–Ni", "distance_Å": 6.0, "neighbours": 2, "spins": "parallel", "J_meV": 0.7}, {"pair": "Ni–Ni", "distance_Å": 7.34, "neighbours": 4, "spins": "opposed", "J_meV": -2.0}, {"pair": "Ni–Ni", "distance_Å": 8.49, "neighbours": 2, "spins": "parallel", "J_meV": -2.8}, {"pair": "Ni–Ni", "distance_Å": 8.49, "neighbours": 8, "spins": "parallel", "J_meV": 0.9}]}, "ground_state": {"method": "r²SCAN", "program": "dft", "energy_above_hull_meV_per_atom": 8, "magnetic_order": "antiferromagnetic"}, "notes_on_the_results": {"notes": ["In this calculation it has a gap of only 0.05 eV. That is judged on a k-mesh, between whose points so narrow a gap may close.", "All of one atom's couplings add up to: Ni +61.7 meV. In such a sum each counts as positive where it favours this order. The model fades them out between 7 and 14 Å, and each sum is of the faded ones, though the chief couplings are given whole. In the model, parallel spins lie 50 meV per spin above this order, with the structure held.", "In the model this order is stable against every small turn, so no spiral, canting or other order lies lower.", "The magnons are from linear spin-wave theory without anisotropy. The highest magnons lie above this calculation's gap of about 0.05 eV, though the theory assumes that they lie far below the electrons' own excitations. So their bandwidth may be far too high."]}, "run_times": {"this_property": ["r²SCAN single point (12 atoms, 90 k-points, spin-polarised, light settings): 23 s on 16 vCPUs (AMD EPYC).", "r²SCAN single point with exchange couplings (12 atoms, 128 k-points, spin-polarised): 6.2 min on 16 vCPUs (AMD EPYC).", "UppASD, classical Heisenberg Monte Carlo temperature scan with the model's ground state and spin waves (2 spins and 104 couplings per cell, supercells of some thousands of spins): 24 s on 16 vCPUs (AMD EPYC).", "Together these used 1.9 vCPU-hours."]}}